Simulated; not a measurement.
{"material": "amorphous Hf₈₃Y₁₂Si₅ oxide", "family": "amorphous high-κ oxides", "design": {"base": "Hf", "second": "Y", "second_percent": 12, "third": "Si", "third_percent": 5, "fourth": null, "fourth_percent": 0, "nitrogen": 0}, "nominal_atomic_percent": {"Hf": 28.23, "O": 65.99, "Si": 1.7, "Y": 4.08}, "method": "One cell of this glass, which learned potentials quenched from the melt and DFT then relaxed. One cell's values scatter about the glass's. Springs kept the hot anions from pairing. So fast a quench leaves more disorder than a real glass has, and the composition may really crystallise or unmix. VASP then calculated the cells in r²SCAN+rVV10 at one k-point, without spin. A cell counts as relaxed if no force is over 0.15 eV/Å. A learned potential proposes how the ions follow a strain or a field, and directions in which it slides are pinned. That can leave one cell's modulus a fifth too high. The moduli are Voigt's averages, an upper bound. Neighbours are counted within 1.32 times the cation's usual distance to its three nearest anions, and their means are over the cations. The mean bond length averages each kind of bond's median. The formation energy is from the elements' crystals and molecules, whose runs had their own cutoff and k-meshes, with no correction. The electrons' responses are plain r²SCAN's. The spectrum is of independent electrons on a finer mesh, with the empty bands raised by HSE06's shift. Tauc's line is fitted where α is 30,000 to 200,000 per cm, and no gap is given where it ends well below the cells' lowest transitions. The index is at 633 nm, from ε∞ in a finite field, with that spectrum's dispersion.", "check_against_measurements": {"summary": "Against measurements on dense films and bulk glasses of oxides and oxynitrides, this method's mean error, and its root-mean-square error in a change, were: density 1% low and 5% (45 cases); Young's modulus 18% low and 21% (29 cases); index 1% high and 3% (34 cases); dielectric constant κ 3% low and 37% (76 cases); Tauc gap 13% low and 23% (31 cases, and 1 with no value). Over amorphous materials of all sorts, they were 1% high and 2% for 50 bond lengths, and 1% high and 13% for 53 coordination numbers. No formation energy or thermal conductivity was compared.", "properties": {"density": {"bar": "met", "least_change_taken_as_resolved": "12%"}, "Young's modulus": {"bar": "missed, with an error in a change of 21% (23% among films), against a bar of 11% and 64% for predicting no change", "least_change_taken_as_resolved": "26%"}, "refractive index": {"bar": "missed, with an error in a change of 4.1% among films, against a bar of 3.5% and 19% for predicting no change", "least_change_taken_as_resolved": "7%"}, "dielectric constant κ": {"bar": "missed, with an error in a change of 37% (45% among films), against a bar of 15% and 90% for predicting no change", "least_change_taken_as_resolved": "57%"}, "Tauc gap": {"bar": "missed, with an error in a change of 23%, against a bar of 9% and 39% for predicting no change", "least_change_taken_as_resolved": "26%"}, "mean bond length": {"bar": "missed, with an error in a change of 2.7% among films, against a bar of 2% and 22% for predicting no change", "least_change_taken_as_resolved": "4%"}, "mean coordination number": {"bar": "missed, with an error in a change of 13% (15% among films), against a bar of 10% and 69% for predicting no change", "least_change_taken_as_resolved": "17%"}}}, "atoms_in_the_cell": {"Hf": 28, "O": 66, "Si": 2, "Y": 4}, "density_g_per_cm3": 8.487, "mean_coordination": 6.176, "mean_bond_length_angstrom": 2.106, "formation_energy_ev_per_atom": -3.687, "failures": ["It gave no elastic constants. They came out unstable, which this method's noise can cause."], "structure_from_the_learned_potential": {"cubic_cell_side_angstrom": 10.85, "positions_angstrom": {"Hf": [[4.689, 7.851, 9.943], [5.543, 10.206, 7.906], [1.713, 9.169, 8.177], [0.616, 3.794, 7.384], [2.636, 1.329, 8.608], [9.144, 10.087, 7.638], [0.904, 9.143, 3.015], [8.779, 8.115, 4.052], [5.848, 8.767, 1.983], [7.892, 6.393, 10.385], [8.586, 4.537, 4.801], [2.686, 6.605, 2.398], [8.952, 10.68, 2.124], [4.44, 4.444, 8.722], [5.4, 5.216, 1.137], [7.783, 3.667, 8.077], [5.312, 2.712, 3.216], [10.391, 8.125, 0.205], [8.017, 3.111, 1.382], [1.891, 5.951, 10.004], [10.546, 4.961, 2.142], [3.415, 6.454, 6.421], [5.599, 6.267, 4.274], [4.677, 2.626, 6.385], [2.034, 4.128, 4.367], [9.967, 2.176, 10.005], [7.05, 7.12, 7.036], [0.714, 0.702, 5.274]], "O": [[2.056, 7.885, 6.665], [5.243, 7.427, 6.038], [7.824, 5.706, 8.358], [3.536, 6.705, 0.353], [1.041, 7.695, 1.601], [7.964, 3.054, 9.962], [1.611, 0.073, 7.091], [9.941, 3.701, 0.621], [6.811, 7.782, 3.6], [3.639, 1.584, 10.281], [0.648, 5.412, 8.543], [3.543, 6.379, 8.559], [1.759, 5.194, 6.172], [7.833, 3.055, 6.046], [5.83, 3.032, 8.085], [3.794, 9.189, 8.581], [0.968, 2.415, 8.904], [5.641, 1.605, 4.957], [9.749, 0.413, 6.152], [3.824, 1.527, 2.307], [2.625, 8.294, 3.42], [4.876, 6.818, 2.424], [8.826, 8.095, 9.81], [3.792, 4.409, 2.167], [5.834, 3.033, 1.124], [8.184, 10.091, 3.92], [10.75, 10.095, 0.813], [4.275, 0.83, 7.303], [9.311, 6.163, 3.687], [2.347, 0.052, 4.162], [0.818, 1.61, 0.477], [4.703, 4.83, 6.712], [6.227, 4.521, 3.463], [0.969, 2.651, 5.552], [6.36, 7.409, 0.395], [1.094, 3.356, 2.805], [7.228, 10.367, 6.816], [10.672, 0.16, 3.455], [9.668, 6.308, 0.622], [3.571, 5.916, 4.439], [6.205, 8.188, 8.527], [5.703, 5.38, 9.946], [1.154, 5.768, 3.5], [9.481, 8.648, 2.19], [10.008, 4.875, 6.129], [1.387, 5.208, 0.927], [9.146, 3.66, 3.078], [4.683, 10.078, 2.959], [7.224, 1.822, 2.921], [7.166, 5.747, 5.569], [4.68, 9.376, 0.36], [2.253, 10.455, 1.644], [7.432, 5.113, 1.109], [8.605, 7.987, 6.217], [6.261, 0.231, 9.372], [7.128, 10.134, 1.375], [1.157, 7.888, 9.772], [3.769, 3.164, 4.63], [8.885, 1.345, 0.824], [3.022, 4.228, 10.052], [10.785, 8.431, 4.621], [9.536, 0.399, 9.1], [9.676, 3.102, 8.103], [1.717, 10.569, 9.772], [3.006, 3.081, 7.569], [10.645, 8.786, 7.639]], "Si": [[3.323, 0.065, 2.871], [1.24, 0.082, 0.421]], "Y": [[2.425, 3.068, 1.004], [7.71, 0.98, 5.085], [0.058, 6.959, 6.286], [5.472, 0.754, 0.362]]}}, "structure_relaxed_by_dft": {"cubic_cell_side_angstrom": 10.815, "positions_angstrom": {"Hf": [[4.702, 7.863, 9.924], [5.498, 10.165, 7.845], [1.691, 9.111, 8.145], [0.629, 3.777, 7.318], [2.629, 1.329, 8.579], [9.09, 9.944, 7.726], [0.827, 9.162, 2.945], [8.725, 8.112, 4.033], [5.826, 8.721, 1.994], [7.769, 6.398, 10.337], [8.514, 4.511, 4.743], [2.661, 6.625, 2.402], [8.842, 10.725, 2.123], [4.505, 4.478, 8.657], [5.126, 5.073, 0.979], [7.858, 3.713, 7.994], [5.348, 2.613, 3.259], [10.294, 8.092, 0.205], [7.966, 3.15, 1.334], [1.926, 5.948, 9.961], [10.516, 4.981, 2.12], [3.416, 6.449, 6.367], [5.596, 6.169, 4.225], [4.775, 2.629, 6.385], [2.11, 4.095, 4.281], [9.946, 2.179, 9.963], [7.021, 7.122, 6.989], [0.689, 0.667, 5.294]], "O": [[2.053, 7.86, 6.602], [5.224, 7.404, 5.957], [7.832, 5.73, 8.297], [3.493, 6.758, 0.367], [0.941, 7.606, 1.624], [7.976, 3.159, 9.899], [1.62, 0.069, 7.097], [9.901, 3.714, 0.606], [6.785, 7.693, 3.55], [3.572, 1.543, 10.289], [0.716, 5.369, 8.505], [3.486, 6.327, 8.501], [1.783, 5.147, 6.101], [7.784, 3.038, 6.008], [5.902, 3.092, 8.099], [3.766, 9.149, 8.541], [1.039, 2.508, 8.939], [5.682, 1.521, 4.983], [9.732, 0.319, 6.214], [3.794, 1.497, 2.36], [2.599, 8.33, 3.346], [4.89, 6.681, 2.342], [8.798, 8.104, 9.682], [3.674, 4.353, 2.308], [5.753, 2.986, 1.15], [8.072, 10.033, 3.904], [10.73, 10.037, 0.855], [4.261, 0.868, 7.284], [9.335, 6.156, 3.731], [2.276, 0.018, 4.153], [0.768, 1.587, 0.485], [4.778, 4.853, 6.635], [6.302, 4.362, 3.629], [1.032, 2.607, 5.553], [6.404, 7.592, 0.342], [1.051, 3.331, 2.799], [7.219, 10.323, 6.825], [10.543, 0.212, 3.464], [9.516, 6.306, 0.651], [3.557, 5.925, 4.39], [6.165, 8.197, 8.458], [5.705, 5.632, 9.822], [1.16, 5.742, 3.491], [9.389, 8.666, 2.167], [9.937, 4.816, 6.141], [1.369, 5.138, 0.862], [9.089, 3.699, 3.004], [4.672, 10.019, 3.017], [7.274, 1.756, 2.887], [7.187, 5.774, 5.533], [4.599, 9.363, 0.406], [2.24, 10.426, 1.638], [7.193, 5.104, 1.056], [8.571, 8.01, 6.185], [6.215, 0.216, 9.327], [7.048, 10.135, 1.378], [1.145, 7.826, 9.777], [3.825, 3.116, 4.676], [8.785, 1.366, 0.744], [3.464, 4.325, 10.351], [10.74, 8.459, 4.578], [9.598, 0.345, 9.12], [9.69, 2.977, 8.022], [1.7, 10.521, 9.727], [3.119, 3.147, 7.669], [10.624, 8.69, 7.6]], "Si": [[3.299, 0.018, 2.895], [1.232, 0.071, 0.409]], "Y": [[2.391, 3.012, 1.018], [7.765, 0.92, 5.135], [0.07, 6.907, 6.151], [5.437, 0.72, 0.365]]}}, "run_times": ["melt and quench on the learned potential PET-MAD-S 1.6 (with VASP's single points, to correct its pressure), 6 runs (100 atoms): 3,410 to 7,679 s each on 4 vCPUs (AMD EPYC, Intel Xeon).", "r²SCAN+rVV10 relaxation in VASP, 6 runs (100 atoms): 281 to 565 s each on 16 vCPUs (AMD EPYC, Intel Xeon).", "r²SCAN response to a field in VASP, 4 runs (100 atoms): 904 to 2,010 s each on 16 vCPUs (AMD EPYC, Intel Xeon).", "r²SCAN+rVV10 force constants in VASP, 4 runs (100 atoms): 610 to 1,058 s each on 16 vCPUs (AMD EPYC).", "r²SCAN+rVV10 elastic constants in VASP, 5 runs (100 atoms): 886 to 1,366 s each on 16 vCPUs (AMD EPYC).", "HSE06 levels in VASP, 4 runs (100 atoms): 315 to 647 s each on 16 vCPUs (AMD EPYC).", "r²SCAN optical spectrum in VASP, 4 runs (100 atoms): 577 to 951 s each on 16 vCPUs (AMD EPYC, Intel Xeon).", "r²SCAN+rVV10 elastic constants in VASP, with no result: 1,211 s on 16 vCPUs (AMD EPYC)."]}